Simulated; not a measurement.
{"formula": "Ni6Sb2P", "space_group": "P-62m", "property": "Bader charges", "method": {"name": "r²SCAN, with Bader's analysis of the density", "program": "our DFT code", "known_error": "In our tests on over 100 crystals, our DFT code's and VASP's mean charges of an element differed by 0.01 e in the median, and by about 0.3 e at most, in perchlorates, where our DFT code's match a calculation with all the electrons."}, "notes": ["Sites are numbered by element in the order of the structure's list, and are given only where an element's atoms differ by 0.05 e or more.", "A Bader charge is not an oxidation state: in a salt it's usually smaller, and in an alloy it also counts how the atoms share the space.", "Our own script averages the atoms' charges, and gives any maximum of the density on a bond between two like atoms of a non-metal or metalloid to those atoms.", "Electrons between the atoms, as in an electride, count as an atom's unless the density has a maximum there.", "The values leave out spin–orbit coupling."], "structure": {"cell": {"a": 6.333, "c": 3.475}, "sites": [["Ni", "3f", 0.2316, 0, 0], ["Ni", "3g", 0.6448, 0, 0.5], ["Sb", "2c", "1/3", "2/3", 0], ["P", "1b", 0, 0, 0.5]], "relaxed_in": "r²SCAN", "starting_structure": "a calculated one from the Alexandria database"}, "values": {"mean_charges_e": {"Ni": 0.06, "Sb": 0.04, "P": -0.41}, "charges_of_unlike_sites_e": {"Ni1": 0.03, "Ni2": 0.08}, "mean_basin_volumes_Å3": {"Ni": 11.6, "Sb": 19.5, "P": 12.4}}, "ground_state": {"method": "r²SCAN", "program": "our DFT code", "energy_above_hull_meV_per_atom": 111, "magnetic_order": "none"}, "run_times": {"this_property": ["Our DFT code, r²SCAN single point with Bader charges (9 atoms, 896 k-points): 73 s on 4 vCPUs (Intel Xeon)."]}}